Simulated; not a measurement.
{"formula": "TlSrNpBr6", "space_group": "P-31c", "property": "relaxed structure and formation energy", "method": {"name": "r²SCAN+rVV10", "program": "dft", "known_error": "On compounds of Pa to Cm in our tests, with or without rVV10, it missed over 50 measured formation enthalpies by 0.07 to 0.08 eV per atom and 147 volumes by 2.2% on average."}, "notes": ["A learned potential took the relaxation's first steps, and DFT finished it. No distortion of lower symmetry was looked for, except any that an order of spins or orbitals brings, so the crystal may be unstable against one.", "The hull is built from a list of measured and predicted phases of these elements, in the same method. Most of those were relaxed by a learned potential and then loosely by DFT, which in a few left the potential's cell as it was.", "In our tests the cohesive energies of Th to Cm missed by up to 1 eV per atom.", "Without spin–orbit coupling, which lowers free atoms of Tl, Pb, Bi and Po, the cohesive energy is too high.", "Our list of phases has no other structure of this formula, so none was compared.", "A partly filled 5f shell has several states in r²SCAN, and a calculation can end in one that is up to 0.1 eV per atom above the lowest, with another gap and another ranking of the magnetic orders.", "The moments on neptunium are the spins alone, without the orbital moment, which opposes the spin and is usually as large or larger. The real moments on neptunium, and their order, may be quite different, or they may vanish.", "Neptunium has no stable isotope, so this crystal is radioactive.", "r²SCAN+rVV10 can choose the wrong magnetic order, or give one to a crystal that really has none."], "caution": "Some of these results are doubtful; see the notes after them.", "structure": {"cell": {"a": 7.732, "c": 13.336}, "sites": [["Tl", "2b", 0, 0, 0], ["Sr", "2c", "1/3", "2/3", 0.25], ["Np", "2d", "2/3", "1/3", 0.25], ["Br", "12i", 0.0135, 0.3709, 0.6265]], "relaxed_in": "r²SCAN+rVV10", "before_relaxation": {"source": "a calculated one from the Alexandria database", "space_group": "P-31c", "cell": {"a": 7.799, "c": 14.071}, "sites": [["Tl", "2b", 0, 0, 0], ["Sr", "2c", "1/3", "2/3", 0.25], ["Np", "2d", "2/3", "1/3", 0.25], ["Br", "12i", 0.0164, 0.3718, 0.633]]}}, "values": {"formation_energy_eV_per_atom": -1.824, "energy_above_hull_meV_per_atom": 78, "cohesive_energy_eV_per_atom": 3.84, "band_gap_eV": 1.91, "gap_is_direct": false, "least_direct_gap_eV": 1.92, "density_g_per_cm3": 4.85, "volume_Å3_per_atom": 38.36, "magnetic_order": "antiferromagnetic", "kind_of_order_is_decided_in_this_method": true, "net_moment_μB_per_formula_unit": 0.0, "dimensions_of_bonding": 3, "is_polar": false, "nearest_neighbours_Å": {"Np–Br": 2.9, "Sr–Br": 3.03, "Tl–Br": 3.28}, "neighbours": {"Tl": "6 Br at 3.28 Å [TlBr₆ octahedron, angles 84 to 96°]", "Sr": "6 Br at 3.03 Å [SrBr₆ octahedron, angles 80 to 94°]", "Np": "6 Br at 2.90 Å [NpBr₆ octahedron, angles 85 to 94°]", "Br": "1 Np at 2.90 Å, 1 Sr at 3.03 Å and 1 Tl at 3.28 Å"}, "lowest_mixture_of_other_formulas": [{"formula": "TlSr2Br5", "space_group": "P2_1/c", "share_of_atoms": 0.444, "formation_energy_eV_per_atom": -2.073, "structure_is_from": "the Materials Project"}, {"formula": "NpBr3", "space_group": "P6_3/m", "share_of_atoms": 0.333, "formation_energy_eV_per_atom": -1.952, "structure_is_from": "the Materials Project"}, {"formula": "Tl2NpBr5", "space_group": "Pnma", "share_of_atoms": 0.222, "formation_energy_eV_per_atom": -1.484, "structure_is_by_analogy": true}], "energy_above_that_mixture_meV_per_atom": 78}, "notes_on_the_results": {"notes": ["Through its 6 Br, Tl shares corners with 6 Sr and 6 Np. Through its 6 Br, Sr shares edges with 3 Np, and corners with 6 Tl. Through its 6 Br, Np shares edges with 3 Sr, and corners with 6 Tl.", "The formation energy is relative to hcp Tl, fcc Sr (ferromagnetic in r²SCAN+rVV10, unlike the real metal; the moments lower that metal by about 8 meV per Sr atom), α-Np and solid Br₂.", "In its magnetic order, a distortion strains the crystal by up to 0.8% and shifts atoms by up to 0.03 Å, which is averaged out in the structure that is given.", "Its gap is called direct or indirect in the zone of the magnetic cell, which is twice as large as the crystal's primitive cell and folds its bands. r²SCAN puts the filled 5f levels of neptunium too high and the empty ones too low, so the real gap may be much wider than r²SCAN's, as it was by 1.5 to 2 eV in our tests of three dioxides. The calculation leaves out spin–orbit coupling, which may narrow its gap. In our tests on 202 insulators with thallium, it took 0.15 eV off the gap in the median, and up to 1.0.", "Its bands and formation energy have no values with spin–orbit coupling, since the further runs for that didn't find the crystal's gap again, even without the coupling. In r²SCAN+rVV10 their gaps are 1.75 eV with it and 1.98 eV without it, on their own k-mesh."]}, "run_times": {"relaxation_and_ground_state": ["The learned potential PET-OMat, first guess at the structure, which DFT may not use (18 atoms): 8 s on 4 vCPUs (Intel Xeon).", "r²SCAN+rVV10 single point, 3 runs (18 atoms, 18 k-points, spin-polarised): from 82 s to 2.2 min (both of those: light settings) on 4 vCPUs (Intel Xeon), summing to 5.2 min.", "r²SCAN+rVV10 single point, 6 runs (spin-polarised, light settings): from 22 s (18 atoms, 32 k-points) to 2.7 min (36 atoms, 16 k-points) on 16 vCPUs (Intel Xeon), summing to 8.6 min.", "r²SCAN+rVV10 relaxation, 3 runs (18 atoms, spin-polarised): from 66 s (18 k-points, 2 steps) to 5.4 min (18 k-points, 10 steps) on 16 vCPUs (Intel Xeon), summing to 7.7 min.", "r²SCAN+rVV10 relaxation, 2 runs (36 atoms, spin-polarised): 12 min (45 k-points, 2 steps) and 17 min (12 k-points, 10 steps) on 32 vCPUs (Intel Xeon).", "r²SCAN+rVV10 relaxation, with its SCF unconverged, 2 runs (36 atoms, spin-polarised): 6.7 min (12 k-points, 1 step) and 14 min (45 k-points, 2 steps) on 16 vCPUs (Intel Xeon).", "r²SCAN+rVV10 single point with band energies, 4 runs (36 atoms, spin-polarised): from 1.8 min (6 k-points, bands at 10 k-points) to 13 min (45 k-points, bands at 57 k-points) on 16 vCPUs (Intel Xeon), summing to 34 min.", "r²SCAN+rVV10+SOC single point with band energies (36 atoms, 6 k-points, bands at 10 k-points): 42 min on 16 vCPUs (AMD EPYC).", "Together these used 46 vCPU-hours."]}}